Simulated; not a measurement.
{"formula": "CuSbSe2", "space_group": "Pnma", "property": "point defect", "of": {"defect": "Sb vacancy"}, "method": {"name": "r²SCAN+rVV10 supercell at one k-point, searched from several starting structures in PBEsol, corrected for its size, and set against HSE06's band edges", "program": "VASP 6.6.1, with our DFT code for the band edges and the permittivity, and pydefect 0.10.1 for the correction", "known_error": "This sort of defect wasn't checked systematically, but donors' levels deeper than 0.1 eV were 0.4 eV from measured ones on average, and anion vacancies' 0.6 eV; formation energies were 0.5 eV off for Schottky and Frenkel pairs, nearly all in halides, and a like calculation of neutral oxygen vacancies was 0.8 eV off."}, "notes": ["Charges from +1 to −3 were calculated, in a supercell of 64 atoms whose images lie 10.2 Å apart. There, at one mean-value k-point, away from Γ, VASP relaxed 23 defect structures with PBEsol, and then, with r²SCAN+rVV10, the best at each charge that the defect held. A relaxation stops, often at its first step in the second functional, once it is predicted to gain under 4 meV more in the first or 8 meV in the second, and that gain is counted. One that runs out of steps may have up to 50 meV left. The size correction (after Kumagai and Oba) uses a static permittivity of 16 to 55 by axis.", "At a charge of −1 or above, the vacancy's holes can bond the anions around it in many ways. So further starting structures brought those anions together, or moved one towards the empty site. The most promising new structures, if any, were also relaxed in r²SCAN+rVV10, and count where it finds them clearly lower. A still lower one isn't ruled out.", "Only the nearest neighbours are listed, so longer bonds may be left out.", "The remaining notes are on the crystal's structure and ground state.", "r²SCAN+rVV10 puts Cu's and Ag's filled d levels too high, so such a compound's gap is typically 0.6 to 1.1 eV too narrow, and can close."], "caution": "Some of these results are doubtful; see the notes after them.", "structure": {"cell": {"a": 6.347, "b": 3.969, "c": 14.923}, "sites": [["Cu", "4c", 0.2462, 0.25, 0.1716], ["Sb", "4c", 0.2749, 0.25, 0.9404], ["Se", "4c", 0.1213, 0.25, 0.3236], ["Se", "4c", 0.3756, 0.25, 0.5972]], "relaxed_in": "r²SCAN+rVV10", "starting_structure": "a calculated one from the Materials Project"}, "values": {"host_band_gap_eV": 1.21, "stable_charges": [1, -3], "further_charges_may_be_stable": true, "transition_levels": [{"charges": "+1/-3", "above_valence_band_eV": 0.23, "below_conduction_band_eV": 0.98}], "formation_energy_with_fermi_level_at_valence_band_top_eV": {"+1": 1.51, "-3": 2.44}, "formation_energy_with_fermi_level_in_mid_gap_eV": 0.62, "growth_for_these_energies": {"favours_the_defect": "most", "chemical_potentials_from_elements_at_0_K_eV": {"Sb": -0.34}, "in_equilibrium_with": ["solid Cu₃Se₂ from the Materials Project", "solid Sb₂Se₃ from the Materials Project"]}, "opposite_growth": {"chemical_potentials_from_elements_at_0_K_eV": {"Sb": 0.0}, "in_equilibrium_with": ["elemental Sb"], "adds_to_formation_energy_eV": 0.34}}, "ground_state": {"method": "r²SCAN+rVV10", "program": "our DFT code", "energy_above_hull_meV_per_atom": 0, "magnetic_order": "none"}, "notes_on_the_results": {"notes": ["Aligned by the mean electrostatic potential, HSE06's valence-band top lies 0.41 eV below r²SCAN+rVV10's, and its conduction-band bottom 0.09 eV above r²SCAN+rVV10's, whose gap is 0.70 eV with the supercell's settings. These values leave out spin–orbit coupling, which narrows the ground state's gap by 0.04 eV. Unless it is said below, a deep level stays put while those edges move, so its depth changes by that edge's shift.", "The level (+1/−3) takes more than one electron at once (negative U), and there the charge 0 lies 0.36 eV higher by a hydrogen-like estimate, −1 lies 0.15 eV higher by a hydrogen-like estimate and −2 lies 0.01 eV higher by a hydrogen-like estimate.", "At a charge of −3, its 3 nearest Se (at first 2.60 to 2.72 Å away) move about 0.2 Å inwards. At a charge of +1, one Se atom nearby moves 2.5 Å, into the empty site, and then has 2 Se at 2.48 Å.", "At a charge of −1 it or the atoms near it can rearrange, but the best such structure that was found misses being stable by 0.21 eV where it comes nearest: one Se atom nearby moves 1.4 Å towards the site, and then has 1 Se at 2.48 Å and 1 Sb at 2.59 Å.", "With the Fermi level at the conduction-band bottom, Cu on Sb's site and a distant vacancy of Cu together cost 1.2 eV less, so there this vacancy may turn into such a pair.", "With the Fermi level less than 0.40 eV below the conduction-band bottom its energy is below zero, so it would form until it had pushed the Fermi level back."]}, "run_times": {"this_property": ["Our DFT code, r²SCAN single point, 2 runs (16 atoms): 11 s (24 k-points) and 31 s (112 k-points) on 4 vCPUs (AMD EPYC).", "Our DFT code, r²SCAN single point with band energies, 3 runs (16 atoms, 72 k-points): from 9 s (bands at 32 k-points) to 17 s (bands at 95 k-points) on 16 vCPUs (AMD EPYC), summing to 36 s.", "Our DFT code, r²SCAN single point with band energies, 2 runs (16 atoms): 22 s (72 k-points, bands at 6 k-points) and 24 s (64 k-points, bands at 4 k-points) on 4 vCPUs (AMD EPYC).", "Our DFT code, HSE06 single point with band energies (16 atoms, 64 k-points, bands at 3 k-points): 3.3 min on 32 vCPUs (AMD EPYC).", "Our DFT code, HSE06 single point (16 atoms, 64 k-points): 2.2 min on 32 vCPUs (AMD EPYC).", "Our DFT code, r²SCAN DFPT Γ-point phonons, permittivity and Born charges with their ground state (16 atoms, 72 k-points, 200-point k-mesh for the density and further k-points of its own for the field's response): 6.0 min on 16 vCPUs (AMD EPYC).", "pydefect, finite-size charge corrections, 24 runs: 2 to 3 s each on 4 vCPUs, summing to 63 s.", "Its runs, timed or not, include those on the perfect crystal, and any on an element, but not those behind its hull of competing phases."]}}